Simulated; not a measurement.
{"material": "amorphous SiO₂/largely crystalline HfO₂ with an oxide layer of 50% Ba and 50% Ca", "family": "dipole layers between amorphous silica and largely crystalline hafnia", "design": {"dopant": "Ca", "codopant": "Ba", "share": 50}, "added_cations_1e14_per_cm2": {"Ba": 3.63, "Ca": 3.63}, "method": "Learned potentials made this structure. NEP89 quenched the two films, and PET-MAD relaxed them, and then, with every mass set to 25 u, melted the middle of the stack at 5000 K, held it at 3200 K for 4.5 ps, cooled it to 1400 K in 9 ps and then to 100 K, and relaxed it. r²SCAN at 500 eV (PAW, Γ point, dipole correction) then relaxed it for up to 12 steps, towards 0.12 eV/Å. Atoms tagged 0 stayed where the potentials put them, and those tagged 2 moved as one body. The undoped stacks' and crystalline oxides' values were calculated beforehand in the DFT code, with the same PAW files. A threshold shift is the vacuum step of a blank, which is the same stack with a layer of HfO₂, less this stack's.", "check_against_measurements": "This method missed its check: for six elements, differences between mean shifts were 0.32 V off, where 0.25 was allowed and predicting no change gives 0.44. That supports a large change's direction, and not its size. The other quantities are unchecked. No measured shift was compared for Ba. No measured shift was compared for Ca.", "limits": "There is no silicon channel, gate metal or fixed charge, and the layer was put at the interface by hand. The potentials have no explicit long-range electrostatics. PET-MAD's energies favour large dipoles more than r²SCAN's do, so it probably exaggerates differences between layers. The slab's free faces can set its gap. The melt's height is fixed by an assumed volume for each oxide, which the added thickness mostly repeats.", "note": "This is one small glass. Its step scatters from glass to glass by 0.6 to 1.2 V, depending on the layer, so only the mean of many is a prediction. A state's shares are as the DFT code divides it among the atoms, and another division would give other shares.", "zero_of_the_shifts": "The blank only adds HfO₂ to HfO₂, which should shift nothing, yet its vacuum step lies 0.26 ± 0.05 V from that of the stack with no layer, for an unknown cause. So the zero of these shifts is unsure by about that much, and those from the blank were mostly more negative than the measured ones.", "threshold_shift_of_all_cells_V": {"mean": -1.093, "standard_error": 0.077, "cells": 128, "mean_from_the_stack_with_no_layer": -0.828}, "r2SCAN": {"vacuum_step_hafnia_less_silica_eV": -2.266, "slab_gap_eV": 2.99, "highest_filled_state_shares": {"O": 0.93, "Si": 0.05, "Hf": 0.0, "Ca": 0.0, "Ba": 0.02}, "lowest_empty_state_shares": {"O": 0.39, "Si": 0.0, "Hf": 0.6, "Ca": 0.0, "Ba": 0.0}, "threshold_shift_V": 1.036, "largest_force_left_eV_per_angstrom": 0.117, "dopants": {"Ba": {"effective_coordination_number": 4.53, "oxygen_bond_angstrom": 2.646, "share_of_its_oxygens_on_Si": 0.73, "share_of_its_oxygens_on_Hf": 0.27}, "Ca": {"effective_coordination_number": 5.06, "oxygen_bond_angstrom": 2.352, "share_of_its_oxygens_on_Si": 0.65, "share_of_its_oxygens_on_Hf": 0.41}}, "Si_O_Si_bridges": 42, "oxygens_on_one_Si": 12, "O_O_bonds": 0}, "structure_from_the_learned_potentials": {"cell_angstrom": [10.5, 10.5, 29.0], "elements": "O Si O O Si Si O O O O O Si O Si O Si O O Si O O O O Si Si O Si O Si O Si O O O Si Si O O Si O O O Si O Si O Si Si Si O O O Si Si O O O Si O O O O O O O Si O O O O O O O O O Hf Hf O O O O O O O O Hf O O O O O O O Hf O O O O O O Hf Hf O O O O Hf O Hf Hf O O O Hf Hf O O O O Hf O O O Hf O Hf O O O Hf Hf Hf O Hf O Hf O Hf Hf Hf Hf O O Hf Ca O O O Ca O Ca Ba Ba Ba O Ba O O Ca O", "tags": "1000001100100110001011011011110010101011100100010011000011100010000010102122111222221221122212122111122111111221111212211121222222222211112211111111111111111111", "positions_angstrom": [[8.41, 9.159, 9.633], [5.124, 1.172, 6.221], [5.323, 3.706, 8.559], [8.865, 1.651, 5.924], [7.66, 2.62, 6.443], [10.136, 1.412, 6.894], [8.042, 1.5, 12.391], [3.854, 0.288, 10.419], [8.237, 4.099, 6.19], [4.528, 6.225, 8.565], [7.864, 6.522, 10.622], [8.641, 9.618, 8.051], [7.549, 8.554, 5.199], [4.445, 10.204, 16.161], [1.777, 5.763, 11.596], [0.167, 6.698, 8.585], [8.772, 8.165, 7.349], [3.753, 8.69, 9.026], [2.88, 10.02, 9.423], [9.89, 0.076, 7.772], [9.377, 4.275, 9.928], [3.093, 9.351, 16.548], [0.75, 8.021, 7.789], [0.432, 6.586, 11.587], [1.059, 9.484, 11.852], [2.434, 0.303, 8.084], [7.483, 8.136, 10.554], [7.499, 4.082, 11.735], [3.398, 5.463, 11.614], [3.603, 4.595, 10.17], [5.025, 7.752, 8.609], [9.002, 6.321, 5.38], [6.294, 2.041, 10.342], [10.246, 2.674, 7.922], [9.659, 1.367, 11.948], [6.013, 2.256, 8.756], [10.167, 10.318, 12.076], [3.163, 4.462, 7.161], [10.332, 2.959, 9.549], [3.579, 4.455, 12.877], [7.031, 8.702, 12.004], [3.552, 1.296, 5.84], [1.809, 5.321, 6.859], [0.623, 7.984, 12.368], [9.44, 5.14, 6.409], [1.423, 5.681, 8.412], [2.34, 0.419, 6.475], [8.59, 5.108, 11.054], [8.935, 7.883, 5.74], [7.305, 10.165, 7.326], [1.556, 9.526, 10.286], [0.077, 2.229, 12.942], [4.047, 4.688, 8.553], [1.264, 8.144, 6.24], [5.156, 1.198, 7.859], [0.493, 4.634, 6.139], [6.061, 8.129, 9.754], [6.858, 2.552, 11.804], [9.578, 1.748, 10.375], [9.471, 5.82, 7.886], [0.996, 1.225, 6.069], [10.416, 8.448, 5.336], [9.716, 5.627, 12.16], [2.024, 6.709, 5.993], [6.22, 2.295, 5.731], [6.49, 9.203, 6.278], [7.465, 2.416, 8.047], [5.609, 8.139, 7.133], [10.43, 7.045, 10.109], [2.268, 9.375, 5.952], [1.325, 3.049, 9.98], [5.518, 10.246, 5.543], [4.389, 5.057, 23.751], [10.5, 1.571, 20.042], [6.873, 10.306, 21.983], [8.348, 3.306, 23.37], [9.429, 6.843, 19.656], [5.059, 8.609, 20.0], [0.526, 8.661, 16.051], [1.623, 3.303, 21.984], [4.391, 8.555, 23.748], [6.87, 3.307, 21.988], [9.596, 3.315, 21.783], [4.391, 1.556, 23.748], [8.218, 8.403, 19.753], [5.758, 5.057, 22.278], [4.349, 10.308, 21.791], [8.112, 3.236, 18.325], [7.396, 1.497, 15.986], [1.624, 6.803, 21.987], [1.949, 1.551, 23.798], [9.643, 1.558, 23.736], [0.077, 10.133, 18.187], [0.51, 5.053, 22.27], [5.411, 9.427, 15.126], [7.203, 8.557, 23.799], [1.948, 5.051, 23.8], [0.808, 1.366, 16.368], [8.23, 8.71, 15.728], [5.542, 1.537, 20.074], [1.257, 1.421, 18.297], [0.513, 8.552, 22.267], [4.345, 6.808, 21.792], [5.64, 5.032, 20.169], [0.342, 5.147, 20.095], [0.559, 3.414, 18.257], [6.77, 1.683, 17.792], [0.293, 6.877, 17.972], [6.974, 5.046, 18.521], [0.514, 1.552, 22.267], [7.204, 1.555, 23.798], [8.346, 6.362, 17.83], [0.299, 8.461, 20.147], [9.338, 9.996, 19.768], [4.394, 3.309, 19.65], [1.949, 8.554, 23.798], [2.455, 10.127, 19.008], [6.872, 6.806, 21.988], [1.626, 10.304, 21.982], [1.638, 5.263, 18.208], [8.297, 5.122, 20.06], [5.562, 3.435, 17.964], [9.642, 5.058, 23.744], [9.612, 3.506, 19.683], [9.644, 8.554, 23.739], [8.349, 6.804, 23.371], [4.344, 3.311, 21.793], [9.596, 6.807, 21.782], [7.202, 5.056, 23.801], [3.094, 3.302, 23.377], [8.35, 10.304, 23.368], [5.761, 1.555, 22.276], [9.599, 10.307, 21.782], [3.096, 10.302, 23.374], [3.955, 1.07, 15.412], [1.57, 8.662, 17.814], [3.083, 2.025, 18.966], [4.416, 6.711, 19.496], [3.095, 6.802, 23.377], [5.762, 8.556, 22.276], [4.315, 10.412, 19.565], [8.083, 0.486, 18.57], [2.084, 4.784, 16.407], [9.425, 7.308, 16.302], [1.821, 10.382, 14.912], [4.253, 6.806, 11.797], [5.162, 0.172, 17.649], [2.265, 10.021, 12.774], [9.253, 0.081, 16.389], [5.542, 6.348, 17.962], [4.574, 8.926, 11.546], [6.758, 7.304, 14.149], [2.816, 2.24, 11.657], [4.152, 3.653, 15.176], [9.054, 5.972, 15.017], [10.485, 3.87, 14.848], [2.755, 7.159, 18.489], [3.178, 4.883, 19.45], [6.534, 0.646, 14.109], [5.726, 2.365, 12.922]]}, "structure_after_r2SCAN": {"cell_angstrom": [10.5, 10.5, 29.0], "elements": "O Si O O Si Si O O O O O Si O Si O Si O O Si O O O O Si Si O Si O Si O Si O O O Si Si O O Si O O O Si O Si O Si Si Si O O O Si Si O O O Si O O O O O O O Si O O O O O O O O O Hf Hf O O O O O O O O Hf O O O O O O O Hf O O O O O O Hf Hf O O O O Hf O Hf Hf O O O Hf Hf O O O O Hf O O O Hf O Hf O O O Hf Hf Hf O Hf O Hf O Hf Hf Hf Hf O O Hf Ca O O O Ca O Ca Ba Ba Ba O Ba O O Ca O", "tags": "1000001100100110001011011011110010101011100100010011000011100010000010102122111222221221122212122111122111111221111212211121222222222211112211111111111111111111", "positions_angstrom": [[8.414, 9.164, 9.634], [5.124, 1.172, 6.221], [5.323, 3.706, 8.559], [8.865, 1.651, 5.924], [7.66, 2.62, 6.443], [10.136, 1.412, 6.894], [8.214, 1.585, 12.265], [3.826, 0.254, 10.407], [8.237, 4.099, 6.19], [4.528, 6.225, 8.565], [7.85, 6.571, 10.765], [8.641, 9.618, 8.051], [7.549, 8.554, 5.199], [4.674, 10.091, 15.807], [1.837, 5.889, 11.648], [0.167, 6.698, 8.585], [8.772, 8.165, 7.349], [3.753, 8.69, 9.026], [2.862, 9.986, 9.406], [9.89, 0.076, 7.772], [9.14, 4.184, 9.868], [3.353, 9.245, 16.281], [0.75, 8.021, 7.789], [0.414, 6.566, 11.542], [1.046, 9.398, 11.782], [2.434, 0.303, 8.084], [7.464, 8.187, 10.563], [7.42, 4.132, 11.797], [3.436, 5.449, 11.619], [3.602, 4.604, 10.168], [5.025, 7.752, 8.609], [9.002, 6.321, 5.38], [6.331, 2.049, 10.334], [10.246, 2.674, 7.922], [9.813, 1.394, 11.858], [6.013, 2.256, 8.756], [10.24, 10.333, 12.104], [3.163, 4.462, 7.161], [10.292, 3.021, 9.515], [3.491, 4.362, 12.825], [7.036, 8.825, 11.992], [3.552, 1.296, 5.84], [1.809, 5.321, 6.859], [0.462, 7.963, 12.338], [9.44, 5.14, 6.409], [1.423, 5.681, 8.412], [2.34, 0.419, 6.475], [8.527, 5.09, 11.04], [8.935, 7.883, 5.74], [7.305, 10.165, 7.326], [1.496, 9.485, 10.208], [0.302, 2.244, 12.775], [4.047, 4.688, 8.553], [1.264, 8.144, 6.24], [5.156, 1.198, 7.859], [0.493, 4.634, 6.139], [6.055, 8.106, 9.769], [6.918, 2.539, 11.792], [9.771, 1.66, 10.271], [9.471, 5.82, 7.886], [0.996, 1.225, 6.069], [10.416, 8.448, 5.336], [9.781, 5.49, 12.048], [2.024, 6.709, 5.993], [6.22, 2.295, 5.731], [6.49, 9.203, 6.278], [7.465, 2.416, 8.047], [5.609, 8.139, 7.133], [10.39, 7.03, 10.092], [2.268, 9.375, 5.952], [1.227, 3.362, 10.005], [5.518, 10.246, 5.543], [4.688, 5.086, 23.283], [10.811, 1.618, 19.614], [7.173, 10.335, 21.516], [8.648, 3.335, 22.902], [9.702, 6.872, 19.186], [5.379, 8.618, 19.557], [0.766, 8.73, 15.712], [1.923, 3.332, 21.517], [4.69, 8.584, 23.28], [7.17, 3.336, 21.52], [9.895, 3.344, 21.315], [4.691, 1.585, 23.28], [8.541, 8.463, 19.319], [6.058, 5.086, 21.81], [4.648, 10.337, 21.323], [8.392, 3.267, 17.862], [7.593, 1.414, 15.577], [1.923, 6.832, 21.519], [2.248, 1.58, 23.33], [9.943, 1.587, 23.269], [0.361, 10.231, 17.737], [0.809, 5.082, 21.802], [5.545, 9.256, 14.74], [7.502, 8.586, 23.331], [2.248, 5.08, 23.332], [1.137, 1.457, 15.958], [8.461, 8.849, 15.198], [5.827, 1.556, 19.613], [1.573, 1.491, 17.851], [0.812, 8.581, 21.799], [4.644, 6.837, 21.324], [5.963, 5.055, 19.698], [0.621, 5.179, 19.664], [0.856, 3.462, 17.839], [7.034, 1.678, 17.366], [0.544, 6.866, 17.516], [7.268, 5.069, 18.046], [0.813, 1.581, 21.799], [7.503, 1.584, 23.33], [8.556, 6.481, 17.394], [0.629, 8.495, 19.64], [9.646, 10.063, 19.308], [4.696, 3.337, 19.175], [2.248, 8.583, 23.33], [2.731, 10.188, 18.657], [7.172, 6.835, 21.52], [1.925, 10.332, 21.514], [1.949, 5.307, 17.816], [8.591, 5.156, 19.58], [5.855, 3.457, 17.49], [9.941, 5.087, 23.276], [9.899, 3.53, 19.214], [9.943, 8.583, 23.271], [8.649, 6.833, 22.903], [4.643, 3.34, 21.325], [9.896, 6.836, 21.314], [7.501, 5.085, 23.333], [3.394, 3.331, 22.909], [8.649, 10.333, 22.9], [6.06, 1.584, 21.808], [9.899, 10.336, 21.314], [3.395, 10.331, 22.906], [4.098, 0.924, 15.094], [1.794, 8.677, 17.513], [3.43, 2.083, 18.398], [4.712, 6.726, 19.041], [3.395, 6.831, 22.909], [6.061, 8.585, 21.808], [4.613, 10.408, 19.118], [8.388, 0.571, 18.176], [2.52, 4.824, 16.078], [9.636, 7.449, 15.875], [2.08, 10.371, 14.67], [4.374, 6.726, 11.85], [5.471, 0.111, 17.226], [2.374, 9.768, 12.606], [9.567, 0.219, 15.908], [5.788, 6.336, 17.475], [4.479, 8.93, 11.663], [6.837, 7.105, 13.919], [2.801, 2.256, 11.46], [4.532, 3.411, 14.94], [9.346, 6.055, 14.658], [11.188, 4.276, 14.207], [3.004, 7.18, 18.166], [3.478, 4.906, 19.074], [6.963, 0.217, 13.728], [5.857, 2.189, 12.92]]}, "run_times": ["melt and quench of 2 cells with the learned potential PET-MAD, 64 runs (160 atoms): 1,966 to 6,242 s each on 4 vCPUs (AMD EPYC, Intel Xeon).", "r²SCAN relaxation, 128 runs (160 atoms): 118 to 1,112 s each on 16 vCPUs (AMD EPYC, Intel Xeon).", "HSE06 single point, 4 runs (160 atoms): 519 to 1,405 s each on 16 vCPUs (AMD EPYC, Intel Xeon)."]}